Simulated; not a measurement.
{"formula": "CsNa3Li12Ge4O16", "space_group": "I4/m", "property": "refractive index and optical absorption", "method": {"name": "r²SCAN by independent particles, moved to HSE06's gap, without excitons, local fields, phonons or spin–orbit coupling", "program": "dft", "known_error": "In our tests on 54 crystals with direct gaps over 1.2 eV, it missed the refractive index measured below the gap by 3% on average, while Abbe numbers were about a quarter too high, and absorption near the edge was often only half the measured."}, "notes": ["The remaining notes are on the crystal's structure and ground state.", "The gap in r²SCAN is typically 20 to 30% too narrow, by our tests."], "values": {"refractive_index_at_long_wavelengths": 1.65, "electronic_permittivity": 2.74, "refractive_index_at_589_nm": 1.67, "birefringence_at_long_wavelengths": 0.002, "birefringence_at_589_nm": 0.003, "abbe_number": 51, "onset_of_direct_absorption_at_1_per_μm_eV": 6.08, "onset_above_band_gap_eV": 0.3, "onset_of_direct_absorption_at_10_per_μm_eV": 6.5, "direct_absorption_at_589_nm_per_μm": 0, "efficiency_of_an_ideal_solar_cell_0.5_μm_thick_by_direct_absorption_percent": 0.0}, "structure": {"cell": {"a": 11.141, "c": 6.472}, "sites": [["Cs", "2a", 0, 0, 0], ["Na", "2b", 0, 0, 0.5], ["Na", "4d", 0, 0.5, 0.25], ["Li", "8h", 0.0787, 0.284, 0], ["Li", "16i", 0.1013, 0.7662, 0.2547], ["Ge", "8h", 0.2184, 0.5812, 0], ["O", "8h", 0.096, 0.6798, 0], ["O", "8h", 0.1617, 0.4321, 0], ["O", "16i", 0.0894, 0.1938, 0.2748]], "relaxed_in": "r²SCAN", "starting_structure": "a calculated one from the Materials Project"}, "ground_state": {"method": "r²SCAN", "program": "dft", "energy_above_hull_meV_per_atom": 1, "magnetic_order": "none"}, "notes_on_the_results": {"notes": ["Every transition is moved up by 1.07 eV, which makes the least direct gap 5.84 eV, as in HSE06. The band gap in HSE06 is 5.78 eV, and without phonons nothing is absorbed between the two.", "The transition across r²SCAN's least direct gap, at Γ, is forbidden or nearly so: its Kane energy 2|p|²/m is under 0.01 eV. The first transition at that point whose mean Kane energy is 1 eV or more lies 0.24 eV higher.", "Up to 13 eV, the mean ε₂, smoothed, has peaks of 2.3 at 8.5 eV and 2.8 at 10.7 eV.", "The onsets share the error of HSE06's gap. In our tests on crystals other than halides to which it gave 4 to 6 eV, HSE06 missed 14 measured band gaps by 0.4 eV on average, nearly always too narrow, and 28 edges of absorption by as much, either way."]}, "run_times": {"this_property": ["HSE06 single point with band energies (36 atoms, 3×3×3 k-mesh, bands at 5 k-points): 56 s on 16 vCPUs (AMD EPYC).", "r²SCAN single point with independent-particle optics, 2 runs (36 atoms, 45 k-points): 26 s (1 k-point for the optics, 62 empty bands) and 8.6 min (94 empty bands) on 4 vCPUs (AMD EPYC).", "Together these used 51 vCPU-minutes."]}}